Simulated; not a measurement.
{"formula": "Fe3Mo5N8", "space_group": "C2/m", "property": "plasma frequency and Fermi velocity", "method": {"name": "r²SCAN", "program": "The DFT code and BoltzTraP2 26.3.1", "known_error": "In our tests on 28 metals, its plasma frequencies missed the measured ones by 13% in the median and were mostly too high, most of all in the magnets Fe and FeSn, at 1.7 and 2.6 times the measured."}, "notes": ["BoltzTraP2 interpolated the bands from 4012 irreducible k-points. The sums over the Fermi surface are at 300 K, without spin–orbit coupling. The plasma frequency is Drude's, unscreened. All electrons are taken to have one mean free path λ, which isn't calculated. Correlations that make electrons heavier are left out.", "These are the figures of the magnetic order that is given, and can change much with that order.", "The remaining notes are on the crystal's structure and ground state.", "r²SCAN can give a metal moments that are too large, or that the real one lacks, and can choose the wrong order."], "caution": "Some of these results are doubtful; see the notes after them.", "values": {"plasma_frequency_eV": 2.11, "rms_fermi_velocity_1e5_m_per_s": 2.97, "resistivity_times_mean_free_path_1e-16_ohm_m2": 38.4, "lowest_plasma_frequency_eV": 0.82, "highest_plasma_frequency_eV": 3.42, "resistivity_times_mean_free_path_along_best_axis_1e-16_ohm_m2": 15.8, "resistivity_times_mean_free_path_along_worst_axis_1e-16_ohm_m2": 159}, "structure": {"cell": {"a": 22.637, "b": 2.849, "c": 4.961, "beta": 101.25}, "sites": [["Fe", "2a", 0, 0, 0], ["Fe", "4i", 0.2485, 0, 0.2111], ["Mo", "2d", 0, 0.5, 0.5], ["Mo", "4i", 0.125, 0, 0.1183], ["Mo", "4i", 0.3737, 0, 0.3869], ["N", "4i", 0.0654, 0, 0.7274], ["N", "4i", 0.1838, 0, 0.8351], ["N", "4i", 0.3155, 0, 0.6645], ["N", "4i", 0.4339, 0, 0.7666]], "relaxed_in": "r²SCAN", "starting_structure": "a calculated one from the Materials Project"}, "ground_state": {"method": "r²SCAN", "program": "dft", "energy_above_hull_meV_per_atom": 27, "magnetic_order": "antiferromagnetic"}, "notes_on_the_results": {"notes": ["The plasma frequency is 3.42 eV along b, 1.01 at 3° from the normal to the bc plane and 0.82 at 3° from c, with a root mean square of 2.11. On their own k-mesh, these sums have 0.19 states per eV and atom at the Fermi level.", "The resistivity times λ is 15.8 × 10⁻¹⁶ Ω m² along b, 120 at 3° from a and 159 at 3° from the normal to the ab plane, with a harmonic mean of 38.4.", "Its free electrons move almost only along one direction. Such a metal often opens a gap by a Peierls distortion, which needs a larger cell or less symmetry than the relaxation allows."]}, "run_times": {"this_property": ["r²SCAN single point with band energies, 20 runs (32 atoms, 320 k-points, spin-polarised): from 66 s (bands at 96 k-points) to 3.5 min (bands at 320 k-points) on 16 vCPUs (AMD EPYC), summing to 44 min.", "BoltzTraP2, band interpolation and Boltzmann transport, 4 runs (32 atoms, 16 bands): from 4 s (96 irreducible k-points) to 14 s (1,416 irreducible k-points) on 4 vCPUs (AMD EPYC), summing to 31 s.", "BoltzTraP2, band interpolation and Boltzmann transport (32 atoms, 16 bands, 4,012 irreducible k-points): 49 s on 32 vCPUs (AMD EPYC).", "Together these used 12 vCPU-hours."]}}